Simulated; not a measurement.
{"formula": "Ca2CeF8", "space_group": "C2/m", "property": "refractive index and optical absorption", "method": {"name": "r²SCAN by independent particles, moved to HSE06's gap, without excitons, local fields, phonons or spin–orbit coupling", "program": "dft", "known_error": "In our tests on 54 crystals with direct gaps over 1.2 eV, it missed the refractive index measured below the gap by 3% on average, while Abbe numbers were about a quarter too high, and absorption near the edge was often only half the measured."}, "notes": ["r²SCAN misplaces the f levels of Ce, so the transitions from or to them are unreliable.", "The onsets share the error of HSE06's gap. In our three tests on gaps that end in an empty f level, HSE06 without spin–orbit coupling lay 0 to 1.1 eV above the measured optical gap.", "Coordinates of k are in the reciprocal axes of the conventional cell.", "The remaining notes are on the crystal's structure and ground state.", "The gap of a halide in r²SCAN is typically 25 to 35% too narrow, by our tests."], "caution": "Some of these results are doubtful; see the notes after them.", "values": {"refractive_index_at_long_wavelengths": 1.64, "electronic_permittivity": 2.7, "refractive_index_at_589_nm": 1.67, "refractive_index_at_589_nm_by_polarisation": {"along b": 1.63, "at 9° from a": 1.67, "nearly perpendicular to the ab plane": 1.71}, "birefringence_at_long_wavelengths": 0.068, "birefringence_at_589_nm": 0.077, "abbe_number": 30, "onset_of_direct_absorption_at_1_per_μm_eV": 3.92, "onset_above_band_gap_eV": 0.04, "onset_of_direct_absorption_at_10_per_μm_eV": 4.34, "direct_absorption_at_589_nm_per_μm": 0, "efficiency_of_an_ideal_solar_cell_0.5_μm_thick_by_direct_absorption_percent": 0.1}, "structure": {"cell": {"a": 13.823, "b": 3.913, "c": 5.378, "beta": 108.65}, "sites": [["Ca", "4i", 0.3116, 0, 0.3098], ["Ce", "2a", 0, 0, 0], ["F", "4i", 0.091, 0, 0.4116], ["F", "4i", 0.1573, 0, 0.9489], ["F", "4i", 0.287, 0, 0.6965], ["F", "4i", 0.468, 0, 0.1962]], "relaxed_in": "r²SCAN", "starting_structure": "a calculated one from the Alexandria database"}, "ground_state": {"method": "r²SCAN", "program": "dft", "energy_above_hull_meV_per_atom": 28, "magnetic_order": "none"}, "notes_on_the_results": {"notes": ["Every transition is moved up by 1.75 eV, which makes the least direct gap 3.91 eV, as in HSE06. The band gap in HSE06 is 3.88 eV, and without phonons nothing is absorbed between the two.", "The transition across r²SCAN's least direct gap, at a point near k = (0.33, 0.44, 0), is forbidden or nearly so: its Kane energy 2|p|²/m is under 0.01 eV. No transition at that point up to 3.0 eV higher has a mean Kane energy of 1 eV.", "Some polarisation reaches 1 per μm at 3.91 eV, and at 4.14 eV all of them do, a spread of 0.22 eV. The first polarisation lies at 33° from a and the last at 5° from c, 71° apart.", "Up to 11 eV, the mean ε₂, smoothed by 0.1 eV, has peaks of 1.1 at 4.7 eV, 1.7 at 5.8 eV and 1.1 at 7.8 eV.", "Spin–orbit coupling, which is left out, narrows the band gap by 0.09 eV, and may move the onsets by as much."]}, "run_times": {"this_property": ["HSE06 single point with band energies (11 atoms, 72 k-points, bands at 2 k-points): 34 s on 16 vCPUs (Intel Xeon).", "r²SCAN single point with independent-particle optics (11 atoms, 144 k-points, 98 bands, k·p interpolation between the k-points): 59 s on 4 vCPUs (Intel Xeon).", "r²SCAN single point with independent-particle optics (11 atoms, 144 k-points, 1 k-point for the optics, 38 empty bands): 31 s on 4 vCPUs (Intel Xeon).", "Together these used 15 vCPU-minutes."]}}